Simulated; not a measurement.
{"formula": "FeAu2InO6", "space_group": "C2/c", "property": "magnetic ordering temperature, exchange couplings and magnons", "method": {"name": "r²SCAN linear response, with a classical Monte Carlo", "program": "The DFT code and UppASD 6.0.2"}, "notes": ["The spins are turned slightly, with all the electrons free to relax, and the energy is mapped on E = −Σ J e·e over pairs of unit vectors, so a positive J favours parallel spins.", "The magnons are from linear spin-wave theory without anisotropy.", "The response leaves out the U with which the crystal was relaxed.", "The Curie–Weiss temperature is much rougher than an ordering temperature, and can have the wrong sign where couplings compete.", "A coupling's neighbours are the number of such pairs that an atom of its first site has, on average.", "With the same couplings, quantum spins S would have mean-field and Curie–Weiss temperatures (S + 1)/S times as large as these classical ones.", "The values leave out spin–orbit coupling.", "The remaining notes are on the crystal's structure and ground state.", "In our tests on oxides, the gap in r²SCAN with a U missed measured ones by 0.5 eV on average, and was about as often too wide as too narrow.", "r²SCAN+U can choose the wrong magnetic order, or give one to a crystal that really has none."], "structure": {"cell": {"a": 12.034, "b": 7.229, "c": 5.815, "beta": 106.51}, "sites": [["Fe", "4e", 0, 0.1124, 0.25], ["Au", "8f", 0.2466, 0.3712, 0.2557], ["In", "4e", 0, 0.6308, 0.25], ["O", "8f", 0.0743, 0.3303, 0.131], ["O", "8f", 0.0858, 0.0784, 0.6153], ["O", "8f", 0.185, 0.3769, 0.7635]], "relaxed_in": "r²SCAN+U (U = 2.5 eV on Fe)", "starting_structure": "a calculated one from the Alexandria database"}, "values": {"neel_temperature_K": 142, "mean_field_temperature_K": 323, "curie_weiss_temperature_K": -309, "model_keeps_the_order": true, "magnon_bandwidth_meV": 35, "fastest_magnon_speed_km_per_s": 15, "slowest_magnon_speed_km_per_s": 7.4, "mean_spins_with_what_they_induce_μB": {"Fe": 4.88}, "chief_couplings": [{"pair": "Fe–Fe", "distance_Å": 3.33, "neighbours": 2, "spins": "opposed", "J_meV": -36.6}, {"pair": "Fe–Fe", "distance_Å": 6.22, "neighbours": 2, "spins": "opposed", "J_meV": -3.0}, {"pair": "Fe–Fe", "distance_Å": 6.31, "neighbours": 2, "spins": "opposed", "J_meV": -0.6}]}, "ground_state": {"method": "r²SCAN+U", "program": "dft", "energy_above_hull_meV_per_atom": 70, "magnetic_order": "antiferromagnetic"}, "notes_on_the_results": {"notes": ["In this calculation it is an insulator.", "All of one atom's couplings add up to: Fe +83.6 meV. In such a sum each counts as positive where it favours this order. The model fades them out between 7 and 14 Å, and each sum is of the faded ones, though the chief couplings are given whole. In the model, parallel spins lie 82 meV per spin above this order, with the structure held.", "In the model this order is stable against every small turn, so no spiral, canting or other order lies lower.", "The response is on a k-mesh of 135 points, with a smearing of 0.05 eV.", "For Cr, Mn, Fe and Ni, r²SCAN's couplings are usually too strong (judging by Alaei et al., arXiv:2504.15764). Classical spins order too low, which partly hides that in the temperature."]}, "run_times": {"this_property": ["r²SCAN single point (20 atoms, 64 k-points, spin-polarised, light settings): 12 s on 16 vCPUs (AMD EPYC).", "r²SCAN single point with exchange couplings (20 atoms, 135 k-points, spin-polarised): 4.6 min on 16 vCPUs (Intel Xeon).", "UppASD, classical Heisenberg Monte Carlo temperature scan with the model's ground state and spin waves (2 spins and 94 couplings per cell, supercells of some thousands of spins): 81 s on 2 vCPUs (AMD EPYC).", "Together these used 80 vCPU-minutes."]}}